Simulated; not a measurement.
{"material": "amorphous SiO₂/largely crystalline HfO₂ with an oxide layer of 75% Tc and 25% Be", "family": "dipole layers between amorphous silica and largely crystalline hafnia", "design": {"dopant": "Be", "codopant": "Tc", "share": 75}, "added_cations_1e14_per_cm2": {"Be": 1.81, "Tc": 5.44}, "method": "Learned potentials made this structure. NEP89 quenched the two films, and PET-MAD relaxed them, and then, with every mass set to 25 u, melted the middle of the stack at 5000 K, held it at 3200 K for 4.5 ps, cooled it to 1400 K in 9 ps and then to 100 K, and relaxed it. r²SCAN at 500 eV (PAW, Γ point, dipole correction) then relaxed it for up to 12 steps, towards 0.12 eV/Å. Atoms tagged 0 stayed where the potentials put them, and those tagged 2 moved as one body. The undoped stacks' and crystalline oxides' values were calculated beforehand in the DFT code, with the same PAW files. A threshold shift is the vacuum step of a blank, which is the same stack with a layer of HfO₂, less this stack's. In trials with Tc alone, no chain of bonds joined the silica to the hafnia in 8 of 11 cells. The shift of such a cell is that of two separate faces with the oxide between them, and not of a bonded gate stack.", "check_against_measurements": "This method missed its check: for six elements, differences between mean shifts were 0.32 V off, where 0.25 was allowed and predicting no change gives 0.44. That supports a large change's direction, and not its size. The other quantities are unchecked. No measured shift was compared for Be. No measured shift was compared for Tc.", "limits": "There is no silicon channel, gate metal or fixed charge, and the layer was put at the interface by hand. The potentials have no explicit long-range electrostatics. PET-MAD's energies favour large dipoles more than r²SCAN's do, so it probably exaggerates differences between layers. The slab's free faces can set its gap. The melt's height is fixed by an assumed volume for each oxide, which the added thickness mostly repeats.", "note": "This is one small glass. Its step scatters from glass to glass by 0.6 to 1.2 V, depending on the layer, so only the mean of many is a prediction. A state's shares are as the DFT code divides it among the atoms, and another division would give other shares.", "zero_of_the_shifts": "The blank only adds HfO₂ to HfO₂, which should shift nothing, yet its vacuum step lies 0.26 ± 0.05 V from that of the stack with no layer, for an unknown cause. So the zero of these shifts is unsure by about that much, and those from the blank were mostly more negative than the measured ones.", "r2SCAN": {"vacuum_step_hafnia_less_silica_eV": -2.226, "slab_gap_eV": 1.595, "highest_filled_state_shares": {"O": 0.94, "Si": 0.0, "Hf": 0.05, "Tc": 0.01, "Be": 0.0}, "lowest_empty_state_shares": {"O": 0.46, "Si": 0.0, "Hf": 0.02, "Tc": 0.52, "Be": 0.0}, "threshold_shift_V": 0.874, "largest_force_left_eV_per_angstrom": 0.291, "dopants": {"Be": {"effective_coordination_number": 3.9, "oxygen_bond_angstrom": 1.618, "share_of_its_oxygens_on_Si": 0.0, "share_of_its_oxygens_on_Hf": 0.75}, "Tc": {"effective_coordination_number": 3.83, "oxygen_bond_angstrom": 1.72, "share_of_its_oxygens_on_Si": 0.0, "share_of_its_oxygens_on_Hf": 0.33}}, "Si_O_Si_bridges": 48, "oxygens_on_one_Si": 0, "O_O_bonds": 0}, "structure_from_the_learned_potentials": {"cell_angstrom": [10.5, 10.5, 31.0], "elements": "O O O O Si O O Si O Si O Si O O O O O Si Si O O Si Si Si O Si O O O Si O O O Si Si O O O Si O Si O O Si O Si O O Si O O O O O Si O O O O O O Si O Si Si O O O Si O O Si O O Hf O O O O O Hf O Hf Hf O O O Hf Hf O Hf Hf O O Hf Hf O O O O O O O O O Hf O O Hf Hf O O O O O O O Hf O O O Hf Hf Hf O Hf Hf O O O Hf O O O Hf O O O Hf O Hf O Hf O O Tc O O O Be O O O Tc Be O O O Tc Tc O O Tc O O O O O O O O O Tc O O", "tags": "1110101011001110101010100111111101010000011100000000000110011100111100011122121222121121222221111111221212212122121121211121112222122112211121221111111111111111111111111111111", "positions_angstrom": [[2.377, 5.812, 11.429], [7.701, 8.39, 9.547], [9.846, 2.481, 11.969], [5.884, 2.443, 5.483], [0.72, 1.767, 11.484], [0.564, 1.267, 5.398], [7.219, 1.765, 11.95], [8.22, 1.629, 8.283], [8.66, 6.023, 9.437], [3.635, 5.338, 10.501], [4.979, 0.571, 7.249], [3.121, 4.092, 7.666], [6.518, 9.675, 11.623], [0.462, 9.395, 9.697], [0.911, 8.034, 11.898], [8.508, 2.124, 5.244], [9.084, 9.33, 11.591], [9.2, 8.319, 5.86], [1.408, 8.288, 8.976], [8.0, 7.351, 5.254], [5.771, 0.942, 9.818], [5.835, 0.018, 8.502], [7.703, 8.603, 11.162], [1.862, 1.843, 8.76], [3.276, 1.653, 5.614], [4.305, 7.813, 9.057], [8.472, 2.143, 9.768], [3.147, 4.952, 9.014], [10.154, 5.741, 11.588], [0.974, 6.575, 11.16], [8.002, 4.288, 11.349], [0.904, 6.851, 9.55], [7.012, 6.582, 7.532], [8.609, 5.769, 11.052], [3.934, 6.487, 6.153], [2.924, 8.528, 9.503], [9.583, 1.3, 7.48], [5.411, 6.386, 5.459], [4.66, 1.943, 6.433], [0.157, 7.94, 5.211], [6.974, 6.236, 5.93], [0.75, 0.218, 11.976], [3.208, 1.891, 9.702], [8.38, 2.697, 11.287], [1.915, 0.639, 7.669], [9.534, 1.0, 5.877], [1.792, 3.168, 7.798], [2.84, 7.321, 5.294], [8.152, 7.243, 8.492], [7.395, 0.229, 8.095], [2.162, 9.77, 5.408], [4.149, 7.168, 7.595], [7.429, 4.682, 5.612], [3.195, 5.057, 6.378], [1.643, 8.293, 5.791], [4.619, 1.374, 11.963], [4.624, 6.637, 10.184], [9.048, 9.944, 5.609], [7.467, 2.858, 7.525], [7.759, 7.037, 11.712], [4.195, 3.943, 11.156], [6.051, 0.769, 11.402], [4.41, 3.12, 7.522], [1.981, 0.748, 6.023], [3.573, 2.41, 11.221], [0.676, 1.804, 9.846], [5.359, 9.022, 8.868], [2.117, 2.453, 11.983], [7.337, 3.072, 5.917], [9.196, 7.953, 7.463], [1.437, 8.235, 7.388], [0.176, 9.369, 11.316], [9.559, 5.797, 19.83], [9.576, 0.805, 20.62], [2.166, 0.43, 25.361], [0.413, 6.828, 25.785], [9.038, 8.577, 17.553], [2.169, 9.677, 23.777], [7.409, 8.508, 22.234], [5.666, 9.684, 23.773], [9.165, 0.431, 25.359], [5.666, 7.157, 23.974], [2.371, 9.817, 18.254], [5.666, 0.434, 25.357], [5.922, 8.136, 20.168], [7.092, 1.919, 18.318], [5.666, 1.907, 23.967], [0.465, 2.177, 20.018], [7.417, 8.271, 24.257], [7.416, 4.388, 25.73], [5.666, 5.683, 25.362], [0.417, 3.016, 24.259], [3.917, 4.388, 25.734], [2.211, 6.51, 20.372], [0.25, 7.22, 20.259], [3.707, 2.116, 20.22], [3.46, 8.773, 19.594], [5.681, 2.666, 20.522], [9.197, 3.221, 20.23], [3.462, 2.963, 22.124], [0.416, 4.386, 25.73], [9.166, 7.152, 23.964], [0.957, 6.975, 17.984], [7.419, 6.831, 25.784], [0.337, 5.849, 21.943], [7.417, 3.02, 24.256], [2.166, 7.149, 23.971], [8.969, 8.389, 20.073], [3.915, 8.269, 24.261], [9.041, 4.817, 21.51], [7.416, 9.638, 25.732], [0.414, 9.636, 25.728], [7.503, 3.273, 22.128], [2.166, 1.899, 23.969], [7.276, 5.716, 21.485], [2.11, 3.542, 20.065], [3.914, 6.829, 25.789], [5.788, 4.495, 21.58], [9.167, 1.902, 23.969], [3.064, 8.326, 16.787], [4.029, 5.608, 21.966], [2.1, 4.84, 21.686], [3.915, 3.02, 24.259], [2.345, 9.577, 21.368], [5.218, 5.547, 14.374], [4.175, 7.015, 20.45], [2.166, 5.68, 25.362], [5.665, 4.435, 23.775], [3.915, 1.579, 25.785], [3.917, 9.638, 25.734], [7.659, 1.827, 20.588], [7.415, 1.581, 25.782], [9.164, 9.68, 23.774], [4.185, 0.355, 21.146], [5.876, 9.756, 21.625], [9.167, 4.429, 23.773], [0.416, 1.578, 25.788], [3.975, 8.401, 22.086], [8.961, 9.693, 21.662], [4.455, 3.118, 18.295], [9.166, 5.682, 25.356], [7.587, 4.222, 14.844], [0.417, 8.266, 24.256], [2.168, 4.428, 23.778], [0.075, 2.223, 18.028], [9.759, 9.471, 16.264], [3.486, 5.698, 17.746], [1.103, 9.267, 19.683], [6.584, 9.103, 17.649], [2.023, 2.139, 22.369], [7.398, 6.75, 18.586], [10.351, 4.389, 16.177], [0.414, 8.655, 22.016], [7.338, 8.374, 18.952], [4.854, 4.808, 18.235], [5.702, 2.054, 15.874], [7.298, 6.858, 15.596], [1.746, 1.011, 21.371], [0.636, 2.923, 16.447], [2.336, 6.741, 16.967], [9.996, 8.486, 14.928], [7.373, 0.632, 22.203], [5.55, 1.91, 17.528], [4.701, 0.461, 17.898], [0.338, 1.876, 15.159], [5.901, 4.816, 17.062], [7.171, 10.25, 20.025], [2.303, 3.208, 16.525], [1.893, 6.182, 15.465], [8.728, 0.231, 15.864], [0.715, 3.117, 22.146], [5.11, 5.34, 19.7], [6.51, 5.37, 15.451], [2.4, 1.148, 18.938], [0.858, 10.021, 16.869]]}, "structure_after_r2SCAN": {"cell_angstrom": [10.5, 10.5, 31.0], "elements": "O O O O Si O O Si O Si O Si O O O O O Si Si O O Si Si Si O Si O O O Si O O O Si Si O O O Si O Si O O Si O Si O O Si O O O O O Si O O O O O O Si O Si Si O O O Si O O Si O O Hf O O O O O Hf O Hf Hf O O O Hf Hf O Hf Hf O O Hf Hf O O O O O O O O O Hf O O Hf Hf O O O O O O O Hf O O O Hf Hf Hf O Hf Hf O O O Hf O O O Hf O O O Hf O Hf O Hf O O Tc O O O Be O O O Tc Be O O O Tc Tc O O Tc O O O O O O O O O Tc O O", "tags": "1110101011001110101010100111111101010000011100000000000110011100111100011122121222121121222221111111221212212122121121211121112222122112211121221111111111111111111111111111111", "positions_angstrom": [[2.377, 5.81, 11.425], [7.689, 8.385, 9.548], [9.842, 2.482, 11.961], [5.884, 2.443, 5.483], [0.717, 1.768, 11.479], [0.564, 1.267, 5.398], [7.213, 1.777, 11.95], [8.22, 1.629, 8.283], [8.681, 6.035, 9.436], [3.633, 5.336, 10.494], [4.979, 0.571, 7.249], [3.121, 4.092, 7.666], [6.524, 9.68, 11.628], [0.465, 9.402, 9.686], [0.933, 8.045, 11.875], [8.508, 2.124, 5.244], [9.088, 9.322, 11.573], [9.2, 8.319, 5.86], [1.409, 8.289, 8.971], [8.0, 7.351, 5.254], [5.771, 0.944, 9.82], [5.835, 0.018, 8.502], [7.702, 8.601, 11.158], [1.862, 1.843, 8.76], [3.276, 1.653, 5.614], [4.304, 7.812, 9.055], [8.475, 2.125, 9.771], [3.135, 4.947, 9.017], [10.158, 5.757, 11.594], [0.98, 6.58, 11.149], [8.009, 4.289, 11.307], [0.901, 6.853, 9.544], [7.012, 6.582, 7.532], [8.619, 5.772, 11.044], [3.934, 6.487, 6.153], [2.922, 8.517, 9.513], [9.583, 1.3, 7.48], [5.411, 6.386, 5.459], [4.66, 1.943, 6.433], [0.157, 7.94, 5.211], [6.974, 6.236, 5.93], [0.741, 0.219, 11.98], [3.208, 1.89, 9.702], [8.378, 2.699, 11.276], [1.915, 0.639, 7.669], [9.534, 1.0, 5.877], [1.792, 3.168, 7.798], [2.84, 7.321, 5.294], [8.152, 7.243, 8.492], [7.395, 0.229, 8.095], [2.162, 9.77, 5.408], [4.149, 7.168, 7.595], [7.429, 4.682, 5.612], [3.195, 5.057, 6.378], [1.643, 8.293, 5.791], [4.616, 1.375, 11.964], [4.627, 6.632, 10.18], [9.048, 9.944, 5.609], [7.467, 2.858, 7.525], [7.76, 7.033, 11.715], [4.192, 3.943, 11.159], [6.05, 0.773, 11.4], [4.41, 3.12, 7.522], [1.981, 0.748, 6.023], [3.571, 2.411, 11.214], [0.677, 1.8, 9.846], [5.353, 9.026, 8.874], [2.117, 2.446, 11.978], [7.337, 3.072, 5.917], [9.196, 7.953, 7.463], [1.437, 8.235, 7.388], [0.18, 9.37, 11.299], [9.705, 6.2, 19.281], [9.739, 1.161, 20.054], [2.329, 0.791, 24.788], [0.576, 7.19, 25.212], [9.259, 8.826, 16.987], [2.332, 10.038, 23.203], [7.565, 8.871, 21.656], [5.83, 10.045, 23.2], [9.328, 0.792, 24.786], [5.829, 7.518, 23.401], [2.427, 10.088, 17.662], [5.829, 0.795, 24.784], [6.073, 8.52, 19.584], [7.523, 2.477, 17.817], [5.829, 2.268, 23.394], [0.624, 2.546, 19.516], [7.58, 8.632, 23.684], [7.58, 4.749, 25.157], [5.829, 6.044, 24.788], [0.58, 3.377, 23.686], [4.08, 4.748, 25.16], [2.368, 6.807, 19.732], [0.443, 7.566, 19.754], [3.889, 2.438, 19.552], [3.597, 9.138, 19.006], [5.862, 3.02, 19.925], [9.391, 3.605, 19.745], [3.642, 3.304, 21.532], [0.579, 4.747, 25.157], [9.33, 7.513, 23.391], [1.385, 7.296, 17.16], [7.582, 7.192, 25.21], [0.524, 6.199, 21.392], [7.58, 3.382, 23.683], [2.329, 7.51, 23.397], [9.102, 8.761, 19.467], [4.078, 8.63, 23.687], [9.194, 5.209, 20.969], [7.579, 9.999, 25.158], [0.578, 9.997, 25.154], [7.656, 3.648, 21.565], [2.329, 2.26, 23.396], [7.428, 6.092, 20.981], [2.29, 3.86, 19.491], [4.077, 7.19, 25.216], [5.949, 4.859, 21.007], [9.33, 2.263, 23.396], [3.361, 8.827, 16.142], [4.184, 5.976, 21.383], [2.291, 5.169, 21.102], [4.078, 3.381, 23.685], [2.53, 9.95, 20.78], [5.289, 5.836, 14.242], [4.322, 7.375, 19.849], [2.329, 6.041, 24.789], [5.828, 4.796, 23.202], [4.078, 1.94, 25.212], [4.08, 9.999, 25.161], [7.844, 2.216, 20.039], [7.578, 1.942, 25.209], [9.327, 10.041, 23.2], [4.333, 0.697, 20.58], [6.028, 10.134, 21.059], [9.33, 4.79, 23.199], [0.579, 1.938, 25.215], [4.124, 8.746, 21.503], [9.095, 10.067, 21.096], [4.52, 3.59, 17.772], [9.329, 6.043, 24.783], [7.658, 4.441, 14.138], [0.58, 8.627, 23.683], [2.331, 4.789, 23.204], [0.199, 2.728, 17.545], [9.908, 9.718, 15.661], [4.067, 6.292, 17.059], [1.216, 9.542, 19.115], [6.886, 9.577, 17.102], [2.231, 2.494, 21.797], [7.464, 7.121, 17.991], [9.887, 4.967, 15.914], [0.552, 8.994, 21.452], [7.511, 8.728, 18.409], [5.088, 5.146, 17.721], [6.002, 2.354, 15.455], [7.546, 6.965, 15.269], [1.904, 1.356, 20.823], [0.528, 3.737, 16.082], [2.802, 7.16, 16.202], [10.154, 8.694, 14.36], [7.536, 1.0, 21.656], [5.932, 2.546, 17.104], [5.139, 1.153, 17.734], [0.491, 2.711, 14.754], [6.306, 4.743, 16.687], [7.351, 10.623, 19.5], [2.064, 4.464, 16.245], [2.468, 6.669, 14.65], [8.868, 0.457, 15.226], [0.909, 3.462, 21.582], [5.336, 5.722, 19.161], [6.733, 5.508, 15.049], [2.535, 1.402, 18.352], [0.98, 10.365, 16.222]]}, "run_times": ["melt and quench of 2 cells with the learned potential PET-MAD, 64 runs (175 atoms): 2,237 to 7,540 s each on 4 vCPUs (AMD EPYC, Intel Xeon).", "r²SCAN relaxation, 126 runs (175 atoms): 213 to 1,659 s each on 16 vCPUs (AMD EPYC, Intel Xeon).", "HSE06 single point, 3 runs (175 atoms): 982 to 1,616 s each on 16 vCPUs (AMD EPYC, Intel Xeon)."]}